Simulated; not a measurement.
{"material": "amorphous SiO₂/largely crystalline HfO₂ with an oxide layer of Na", "family": "dipole layers between amorphous silica and largely crystalline hafnia", "design": {"dopant": "Na", "codopant": null, "share": 50}, "added_cations_1e14_per_cm2": {"Na": 7.26}, "method": "Learned potentials made this structure. NEP89 quenched the two films, and PET-MAD relaxed them, and then, with every mass set to 25 u, melted the middle of the stack at 5000 K, held it at 3200 K for 4.5 ps, cooled it to 1400 K in 9 ps and then to 100 K, and relaxed it. r²SCAN at 500 eV (PAW, Γ point, dipole correction) then relaxed it for up to 12 steps, towards 0.12 eV/Å. Atoms tagged 0 stayed where the potentials put them, and those tagged 2 moved as one body. The undoped stacks' and crystalline oxides' values were calculated beforehand in the DFT code, with the same PAW files. A threshold shift is the vacuum step of a blank, which is the same stack with a layer of HfO₂, less this stack's.", "check_against_measurements": "This method missed its check: for six elements, differences between mean shifts were 0.32 V off, where 0.25 was allowed and predicting no change gives 0.44. That supports a large change's direction, and not its size. The other quantities are unchecked. No measured shift was compared for Na.", "limits": "There is no silicon channel, gate metal or fixed charge, and the layer was put at the interface by hand. The potentials have no explicit long-range electrostatics. PET-MAD's energies favour large dipoles more than r²SCAN's do, so it probably exaggerates differences between layers. The slab's free faces can set its gap. The melt's height is fixed by an assumed volume for each oxide, which the added thickness mostly repeats.", "note": "This is one small glass. Its step scatters from glass to glass by 0.6 to 1.2 V, depending on the layer, so only the mean of many is a prediction. A state's shares are as the DFT code divides it among the atoms, and another division would give other shares.", "zero_of_the_shifts": "The blank only adds HfO₂ to HfO₂, which should shift nothing, yet its vacuum step lies 0.26 ± 0.05 V from that of the stack with no layer, for an unknown cause. So the zero of these shifts is unsure by about that much, and those from the blank were mostly more negative than the measured ones.", "threshold_shift_of_all_cells_V": {"mean": -1.595, "standard_error": 0.097, "cells": 127, "mean_from_the_stack_with_no_layer": -1.33}, "r2SCAN": {"vacuum_step_hafnia_less_silica_eV": -0.377, "slab_gap_eV": 4.174, "highest_filled_state_shares": {"Si": 0.0, "O": 0.95, "Hf": 0.04, "Na": 0.0}, "lowest_empty_state_shares": {"Si": 0.05, "O": 0.5, "Hf": 0.37, "Na": 0.08}, "threshold_shift_V": -1.644, "largest_force_left_eV_per_angstrom": 0.083, "dopants": {"Na": {"effective_coordination_number": 3.08, "oxygen_bond_angstrom": 2.308, "share_of_its_oxygens_on_Si": 0.48, "share_of_its_oxygens_on_Hf": 0.7}}, "Si_O_Si_bridges": 42, "oxygens_on_one_Si": 12, "O_O_bonds": 0}, "structure_from_the_learned_potentials": {"cell_angstrom": [10.5, 10.5, 28.0], "elements": "Si O O Si O O Si O O O O O O O O O O O Si Si O Si O O O O Si Si O O Si O O Si Si O Si O Si Si O O O O Si Si O O O O O O O Si Si O O O Si Si Si O O Si O O O Si O O O Si O Hf Hf O Hf O O O Hf O O Hf O O O O O O Hf Hf Hf O O O O Hf O Hf Hf O O Hf Hf O O Hf O Hf Hf O Hf O Hf O Hf O O O O O Hf O O Hf O O O Hf O O O O O O O O O O O Hf O Hf Na Na Na Na O Na O O Na Na O Na", "tags": "110110010111001001101111011001000100010100000111100100100011011010001010111222122112212221121211222211121221122221121111221122121121211221221112111111111111", "positions_angstrom": [[5.291, 9.591, 10.713], [3.723, 6.661, 9.697], [6.627, 9.704, 5.285], [0.423, 4.746, 13.703], [7.78, 6.31, 12.203], [6.718, 4.893, 7.479], [4.509, 2.993, 8.192], [5.877, 2.943, 9.069], [7.6, 8.615, 7.577], [4.239, 0.763, 13.876], [5.482, 5.514, 11.293], [6.735, 9.67, 9.988], [5.556, 5.339, 5.142], [1.045, 4.351, 5.803], [4.055, 9.686, 9.681], [8.348, 3.036, 8.142], [1.243, 9.675, 5.416], [7.649, 4.66, 10.066], [0.058, 8.369, 9.357], [0.204, 8.68, 6.193], [5.067, 8.144, 11.438], [8.041, 3.27, 13.807], [5.202, 0.399, 11.623], [8.945, 8.372, 9.728], [4.457, 6.346, 7.262], [9.426, 4.148, 13.675], [5.172, 6.846, 10.429], [7.862, 9.688, 6.362], [9.864, 2.401, 6.105], [0.636, 6.974, 9.745], [4.021, 10.445, 8.302], [7.293, 3.114, 5.694], [2.915, 6.08, 5.169], [1.564, 2.328, 12.527], [3.371, 5.82, 8.324], [4.822, 3.277, 6.613], [7.117, 3.914, 8.723], [0.662, 1.236, 11.666], [1.555, 5.878, 6.058], [7.041, 5.024, 11.554], [3.652, 4.265, 8.742], [3.831, 10.454, 5.181], [1.917, 5.953, 7.64], [3.85, 1.557, 8.391], [6.113, 4.17, 6.14], [3.786, 0.774, 12.376], [6.425, 7.19, 9.446], [6.354, 6.656, 14.473], [8.273, 1.726, 13.776], [1.891, 1.73, 6.034], [5.171, 9.845, 7.32], [3.091, 2.168, 11.899], [8.015, 0.734, 6.851], [0.844, 2.901, 6.539], [7.685, 7.073, 13.665], [9.223, 9.119, 5.684], [2.683, 10.059, 7.466], [0.941, 3.118, 8.152], [1.045, 10.118, 11.819], [7.456, 8.436, 9.163], [2.395, 0.167, 5.98], [0.712, 9.591, 10.296], [1.573, 1.741, 14.021], [8.362, 2.306, 6.672], [2.685, 10.101, 12.022], [4.749, 7.971, 5.263], [0.517, 7.113, 5.801], [4.431, 6.442, 5.647], [0.394, 9.216, 12.956], [0.293, 8.938, 7.8], [1.148, 3.894, 12.428], [5.069, 9.499, 5.721], [0.116, 1.846, 16.753], [3.947, 1.967, 18.321], [10.21, 8.012, 14.525], [3.659, 9.13, 21.039], [4.777, 7.381, 21.327], [6.142, 0.378, 22.8], [2.556, 8.606, 14.969], [3.658, 5.635, 21.039], [4.774, 0.38, 21.325], [8.345, 8.531, 13.512], [10.272, 3.865, 19.143], [7.44, 9.124, 22.428], [3.659, 2.132, 21.037], [9.81, 7.362, 19.112], [8.91, 5.627, 21.039], [6.186, 2.124, 20.841], [8.584, 0.374, 22.85], [7.292, 3.808, 15.169], [9.744, 9.159, 18.045], [2.192, 9.128, 22.432], [0.1, 5.73, 18.24], [3.335, 3.882, 22.851], [3.775, 6.177, 16.393], [8.844, 5.36, 17.355], [8.584, 3.872, 22.849], [4.774, 3.883, 21.325], [8.589, 7.376, 22.856], [7.437, 2.123, 22.426], [3.84, 10.117, 15.413], [7.084, 3.762, 12.526], [5.736, 9.793, 15.779], [2.189, 2.13, 22.427], [2.283, 7.482, 16.625], [0.893, 3.881, 22.801], [8.911, 9.124, 21.039], [2.87, 9.374, 19.089], [3.32, 1.339, 16.384], [10.028, 7.376, 21.331], [10.024, 3.875, 21.326], [0.94, 9.119, 20.848], [7.439, 5.625, 22.428], [3.833, 9.156, 17.332], [5.937, 10.002, 17.717], [3.341, 7.383, 22.858], [0.645, 2.071, 18.705], [7.714, 9.201, 18.039], [4.602, 0.146, 19.251], [10.01, 0.376, 19.102], [6.188, 9.122, 20.844], [6.147, 7.376, 22.801], [1.68, 2.55, 15.855], [0.458, 6.834, 16.295], [6.143, 3.879, 22.799], [2.189, 5.631, 22.431], [9.832, 9.286, 16.053], [0.936, 2.124, 20.843], [4.562, 3.787, 19.081], [7.376, 5.528, 16.074], [6.187, 5.626, 20.843], [2.276, 0.787, 18.939], [0.937, 5.624, 20.845], [2.104, 6.092, 18.285], [0.593, 6.335, 13.453], [3.335, 0.382, 22.85], [8.908, 2.123, 21.035], [6.111, 5.62, 17.592], [0.898, 7.375, 22.806], [0.893, 0.38, 22.801], [1.343, 8.789, 17.98], [4.198, 5.707, 18.306], [4.41, 7.477, 19.232], [10.025, 0.375, 21.326], [7.39, 6.874, 19.131], [4.292, 6.082, 14.259], [1.663, 7.088, 11.64], [6.99, 3.229, 18.715], [1.243, 4.305, 15.041], [1.067, 1.206, 9.192], [5.85, 1.485, 17.621], [2.215, 3.122, 17.8], [0.124, 4.884, 9.182], [8.858, 0.803, 15.622], [8.766, 6.528, 14.808], [7.655, 0.02, 12.651]]}, "structure_after_r2SCAN": {"cell_angstrom": [10.5, 10.5, 28.0], "elements": "Si O O Si O O Si O O O O O O O O O O O Si Si O Si O O O O Si Si O O Si O O Si Si O Si O Si Si O O O O Si Si O O O O O O O Si Si O O O Si Si Si O O Si O O O Si O O O Si O Hf Hf O Hf O O O Hf O O Hf O O O O O O Hf Hf Hf O O O O Hf O Hf Hf O O Hf Hf O O Hf O Hf Hf O Hf O Hf O Hf O O O O O Hf O O Hf O O O Hf O O O O O O O O O O O Hf O Hf Na Na Na Na O Na O O Na Na O Na", "tags": "110110010111001001101111011001000100010100000111100100100011011010001010111222122112212221121211222211121221122221121111221122121121211221221112111111111111", "positions_angstrom": [[5.3, 9.583, 10.702], [3.748, 6.651, 9.692], [6.627, 9.704, 5.285], [0.47, 4.778, 13.738], [7.81, 6.332, 12.215], [6.718, 4.893, 7.479], [4.509, 2.993, 8.192], [5.877, 2.944, 9.062], [7.6, 8.615, 7.577], [4.252, 0.704, 13.878], [5.514, 5.508, 11.294], [6.742, 9.658, 9.974], [5.556, 5.339, 5.142], [1.045, 4.351, 5.803], [4.066, 9.67, 9.669], [8.348, 3.036, 8.142], [1.243, 9.675, 5.416], [7.655, 4.652, 10.07], [0.074, 8.386, 9.369], [0.204, 8.68, 6.193], [5.086, 8.137, 11.431], [8.088, 3.302, 13.851], [5.197, 0.392, 11.61], [8.96, 8.338, 9.71], [4.457, 6.346, 7.262], [9.469, 4.186, 13.743], [5.193, 6.833, 10.429], [7.862, 9.688, 6.362], [9.864, 2.401, 6.105], [0.707, 7.017, 9.771], [4.021, 10.445, 8.302], [7.293, 3.114, 5.694], [2.915, 6.08, 5.169], [1.582, 2.344, 12.58], [3.371, 5.82, 8.324], [4.822, 3.277, 6.613], [7.117, 3.914, 8.723], [0.668, 1.265, 11.706], [1.555, 5.878, 6.058], [7.076, 5.036, 11.572], [3.652, 4.265, 8.742], [3.831, 10.454, 5.181], [1.917, 5.953, 7.64], [3.85, 1.557, 8.391], [6.113, 4.17, 6.14], [3.786, 0.759, 12.382], [6.443, 7.171, 9.438], [6.368, 6.656, 14.472], [8.332, 1.76, 13.81], [1.891, 1.73, 6.034], [5.171, 9.845, 7.32], [3.105, 2.172, 11.946], [8.015, 0.734, 6.851], [0.844, 2.901, 6.539], [7.707, 7.092, 13.684], [9.223, 9.119, 5.684], [2.683, 10.059, 7.466], [0.941, 3.118, 8.152], [1.03, 10.144, 11.832], [7.467, 8.422, 9.163], [2.395, 0.167, 5.98], [0.673, 9.641, 10.299], [1.588, 1.761, 14.075], [8.362, 2.306, 6.672], [2.678, 10.107, 11.991], [4.749, 7.971, 5.263], [0.517, 7.113, 5.801], [4.431, 6.442, 5.647], [0.412, 9.22, 12.964], [0.293, 8.938, 7.8], [1.166, 3.907, 12.46], [5.069, 9.499, 5.721], [0.126, 1.914, 16.789], [3.953, 2.02, 18.375], [10.218, 8.046, 14.592], [3.622, 9.199, 21.092], [4.74, 7.45, 21.381], [6.105, 0.448, 22.853], [2.544, 8.656, 15.016], [3.621, 5.704, 21.092], [4.738, 0.449, 21.378], [8.344, 8.56, 13.538], [10.248, 3.923, 19.194], [7.403, 9.193, 22.482], [3.622, 2.202, 21.09], [9.797, 7.418, 19.166], [8.873, 5.696, 21.093], [6.149, 2.194, 20.895], [8.547, 0.443, 22.904], [7.329, 3.828, 15.212], [9.734, 9.216, 18.102], [2.155, 9.198, 22.486], [0.096, 5.783, 18.31], [3.298, 3.951, 22.905], [3.784, 6.25, 16.455], [8.857, 5.446, 17.378], [8.547, 3.942, 22.902], [4.737, 3.952, 21.378], [8.552, 7.445, 22.91], [7.4, 2.193, 22.479], [3.844, 10.15, 15.477], [7.148, 3.787, 12.556], [5.738, 9.834, 15.867], [2.152, 2.2, 22.481], [2.283, 7.547, 16.693], [0.856, 3.95, 22.854], [8.874, 9.193, 21.092], [2.835, 9.44, 19.155], [3.336, 1.382, 16.421], [9.991, 7.445, 21.384], [9.987, 3.945, 21.379], [0.903, 9.188, 20.901], [7.402, 5.694, 22.482], [3.788, 9.211, 17.386], [5.929, 10.035, 17.803], [3.304, 7.452, 22.912], [0.635, 2.133, 18.754], [7.696, 9.216, 18.103], [4.575, 0.197, 19.307], [9.982, 0.445, 19.137], [6.151, 9.191, 20.897], [6.11, 7.445, 22.855], [1.702, 2.6, 15.91], [0.466, 6.899, 16.324], [6.106, 3.948, 22.853], [2.152, 5.7, 22.484], [9.817, 9.329, 16.103], [0.899, 2.193, 20.897], [4.548, 3.843, 19.132], [7.382, 5.558, 16.102], [6.15, 5.695, 20.896], [2.258, 0.853, 18.993], [0.9, 5.694, 20.899], [2.1, 6.142, 18.333], [0.617, 6.365, 13.489], [3.298, 0.451, 22.903], [8.872, 2.192, 21.089], [6.116, 5.654, 17.627], [0.861, 7.444, 22.86], [0.856, 0.45, 22.854], [1.311, 8.839, 18.05], [4.2, 5.768, 18.36], [4.395, 7.546, 19.271], [9.988, 0.444, 21.379], [7.395, 6.889, 19.163], [4.237, 6.241, 14.313], [1.652, 7.228, 11.728], [6.967, 3.279, 18.819], [1.324, 4.349, 15.058], [1.002, 1.245, 9.255], [5.854, 1.526, 17.704], [2.214, 3.176, 17.841], [0.231, 4.881, 9.299], [8.9, 0.872, 15.679], [8.778, 6.567, 14.845], [7.521, 0.042, 12.833]]}, "run_times": ["melt and quench of 2 cells with the learned potential PET-MAD, 64 runs (156 atoms): 2,113 to 5,849 s each on 4 vCPUs (AMD EPYC, Intel Xeon).", "r²SCAN relaxation, 127 runs (156 atoms): 108 to 734 s each on 16 vCPUs (AMD EPYC, Intel Xeon).", "HSE06 single point, 4 runs (156 atoms): 373 to 751 s each on 16 vCPUs (AMD EPYC, Intel Xeon)."]}